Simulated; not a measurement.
{"formula": "TiRh", "space_group": "P4/mmm", "property": "sound speeds, the Debye temperature, and rough estimates of the thermal conductivity", "method": {"name": "Christoffel's equation for sound, starting from the crystal as relaxed in revTPSS", "program": "VASP 6.6.1", "run_in": "revTPSS", "by_quantity": ["Debye temperature, longitudinal speed of sound, transverse speed of sound: revTPSS, from the elastic constants"], "in_general": "The elastic constants, from strained cells in the ground state's own method, give the speeds and the Debye temperature. Cahill's model gives the conductivity of a glass, and Slack's formula a rough one for the crystal, with no scattering calculated and the anharmonicity guessed from Poisson's ratio. In our test on 51 measured crystals, with r²SCAN's elastic constants, Slack's was typically off by a factor of 2.6, either way. The ground state's own program gives the stresses. Our own scripts fit the elastic constants to them, and apply the published formulas."}, "values": {"longitudinal_sound_speed_of_a_polycrystal_in_km/s": 5.79, "shear_sound_speed_of_a_polycrystal_in_km/s": 2.61, "Debye_mean_of_the_sound_speeds_in_km/s": 2.94, "highest_sound_speed_in_any_direction_in_km/s": 5.92, "lowest_sound_speed_in_any_direction_in_km/s": 2.42, "acoustic_impedance_of_a_polycrystal_in_MRayl": 49.9, "Debye_temperature_from_the_elastic_constants_in_K": 359, "least_lattice_thermal_conductivity_at_300_K_by_Cahill's_model_in_W/(m_K)": 0.9, "lattice_thermal_conductivity_at_300_K_by_Slack's_formula_in_W/(m_K)": null}, "structure": {"cell": {"a": 2.93, "c": 3.386}, "sites": [["Ti", "1a", 0, 0, 0], ["Rh", "1d", 0.5, 0.5, 0.5]], "relaxed_in": "revTPSS", "starting_structure": "a calculated one from the Materials Project"}, "notes_on_the_results": {"notes": ["Sound, from the elastic constants by VASP's revTPSS: in a polycrystal 5.79 km/s lengthwise and 2.61 in shear, from a bulk modulus of 211 GPa, a shear modulus of 58.7 GPa and a density of 8.61 g/cm³. Its acoustic impedance is 49.9 MRayl.", "The three waves' speeds in km/s are 5.92, 2.61 and 2.49 along a; 5.71, 2.61 and 2.61 along c. Over all directions they range from 2.42 to 5.92.", "Debye temperature: 359 K, from a mean speed of 2.94 km/s, which is over the single crystal's directions and weights the slowest waves most.", "Cahill's model gives 0.90 W/(m K) at 300 K for the conductivity that its lattice would have as a glass, which is roughly the least that it could have.", "In revTPSS it is a metal, whose electrons carry and scatter heat, so Slack's estimate is left out."]}, "run_times": {"this_calculation": ["The learned potential PET-OMat, finite-difference Hessian to precondition DFT's relaxation, 4 runs (2 atoms): 1 to 2 s each on 4 vCPUs (AMD EPYC), summing to 6 s.", "VASP, revTPSS relaxation in a fixed cell for the elastic constants, 2 runs (2 atoms, 18,816 k-points, 1 step): 11 to 20 min each on 32 vCPUs (AMD EPYC).", "VASP, revTPSS relaxation in a fixed cell for the elastic constants, 2 runs (2 atoms, 18,816 k-points, 1 step): 8.6 to 35 min each on 16 vCPUs (AMD EPYC).", "Together these used 28 vCPU-hours."]}}